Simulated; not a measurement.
{"title": "Diffusion of V through Nb₄N₃, by Nb vacancies", "series": ["Guests in Nb₄N₃, on the Nb site", "V in conducting nitrides, on a metal's site"], "method": "Plane-wave PAW DFT in our DFT code, in a neutral periodic cell of the ideal crystal, of fixed size, at 0 K, with no zero-point energy or spin–orbit coupling. The learned potential PET-OMat-S 1.0 proposed starting structures, and gives none of the values. r²SCAN relaxed them with quicker settings: a 2×2×2 k-mesh, a smearing of 0.2 eV, coarser grids, larger cores for a host's late metals, and plane waves that fade out around 390 eV. r²SCAN's energies are single points at those structures, on a 6×6×6 mesh (interpolated from a coarser one) with that cutoff at 510 eV and a search for lower electronic and magnetic states, and are extrapolated from a smearing of 0.1 eV to none. PBEsol, RPBE and optB86b-vdW gave single points on the coarse mesh, with spin only where r²SCAN has moments and with those structures stretched to each one's own lattice, and take r²SCAN's correction for the mesh.", "search": "The potential found 21 forms and tried 75 paths between them. r²SCAN then made 18 relaxations, screened the saddles that could matter by single points, and made 17 climbing-image elastic bands, from bent starts. No saddle's vibrations were calculated. The search allows one vacancy, within 5.5 Å of the guest, and at most one host atom on a wrong site, so it leaves out clusters of vacancies. This is diffusion through the perfect lattice, while in a real film grain boundaries are often much faster.", "definitions": "The migration barrier is the highest saddle of the lowest path found on which the guest can travel without end, over the defect's lowest form. The pair has to travel as a whole, so the vacancy must also get round the guest, or leave it and come back. A binding energy is positive where the two attract. The activation energies are the highest saddle over the lone guest on its site, with and without the cost of making the vacancy, and hold at low temperature while few guests are paired. But where a vacancy costs less than the binding energy, most guests on these sites are paired in equilibrium, so the one with equilibrium vacancies counts from the pair, and equals the migration barrier. Clusters aren't allowed for. A guest that prefers another sort of site has to pay that difference too. A removed host atom goes to a reservoir at either of two limits. Each is where the host meets that pure element (body-centred cubic Nb; N₂ gas) or, if that comes first, where the other element's vacancies cost nothing. Each method has its own limits, which are named as in r²SCAN. These are outer bounds, which ignore antisites, the host's other compounds and any that the guest would form. A relaxation volume is by how much the defect would swell the crystal at a fixed shape (which the bulk modulus also assumes), and directions are on the conventional cell's three axes.", "known_errors": "Against measurements, the main method's activation energies with equilibrium vacancies, taken at a pure element's chemical potential or midway between the two and not at these records' narrower limits, were 51% off on average (2.25 eV, and at worst 101% too high, for Mo in MoSi₂) for 10 cases in TiC, ZrC, NbC, NiAl, MoSi₂, TiSi₂, CoSi₂ and TiN, and 9 were too high. That misses our mark for the values. The other functionals erred alike. The cell's size and the search's limits explain a part. The rest, which wasn't tested, is probably that real samples are off stoichiometry, and diffuse by clusters of defects or along boundaries. So diffusion in a real film may be many decades faster. The barrier wasn't checked apart from the other terms. In tests, a final mesh 1.6 times as dense moved 9 barriers by 0.01 eV on average (0.4% of their size, and 0.03 eV at most), and 21 vacancies' formation energies by 0.03 eV on average (1.4% of their size, and 0.13 eV at most). Cells of twice the size moved 14 barriers by 0.09 eV on average (3.0% of their size, and 0.39 eV at most), and 12 vacancies' formation energies by 0.07 eV on average (2.3% of their size, and 0.29 eV at most). VASP in our DFT code's place moved 7 barriers by 0.01 eV on average (0.3% of their size, and 0.02 eV at most), and 4 vacancies' formation energies by 0.01 eV on average (0.3% of their size, and 0.02 eV at most). The search can miss a lower path or form. Of 53 routes that a test searched again, twice as hard and with other potentials, 4 ended with a saddle or a resting form over 0.1 eV lower, and 2 with one that much higher, by up to 23% of the barrier. Binding energies are less sure in proportion. The denser mesh moved 7 of them by 0.03 eV on average (9% of their size, and 0.06 eV at most), and the larger cells moved 10 by 0.04 eV (10%, and 0.14 eV at most).", "host": {"name": "Nb₄N₃", "structure": "Nb₄N₃ type, which is rock salt with ordered vacancies on a quarter of the nitrogen sites", "space_group": "I4/mmm (139)", "r²SCAN lattice constants, Å": [4.396, 4.396, 8.615], "r²SCAN bulk modulus, GPa": 299, "supercell": "112 sites, at least 12.31 Å from their images", "formation energy, eV per atom": {"r²SCAN": -1.13, "PBEsol": -1.17, "RPBE": -0.84, "optB86b-vdW": -1.16}, "r²SCAN mean Bader charges, e": {"Nb": 1.36, "N": -1.82}, "r²SCAN chemical potentials, in eV from the pure elements'": {"Nb-rich (where N vacancies cost nothing)": {"Nb": -0.1, "N": -2.51}, "N-rich (where Nb vacancies cost nothing)": {"Nb": -1.73, "N": -0.34}}}, "values": {"migration barrier, eV": {"r²SCAN": 3.36, "PBEsol": 3.17, "RPBE": 3.03, "optB86b-vdW": 3.1}, "vacancy's formation energy, eV": {"against pure Nb": {"r²SCAN": 1.73, "PBEsol": 2.21, "RPBE": 1.45, "optB86b-vdW": 2.07}, "Nb-rich (where N vacancies cost nothing)": {"r²SCAN": 1.63, "PBEsol": 2.2, "RPBE": 1.37, "optB86b-vdW": 2.05}, "N-rich (where Nb vacancies cost nothing)": {"r²SCAN": 0.0, "PBEsol": 0.16, "RPBE": 0.0, "optB86b-vdW": 0.04}}, "activation energy with equilibrium vacancies, eV": {"Nb-rich (where N vacancies cost nothing)": {"r²SCAN": 4.95, "PBEsol": 5.38, "RPBE": 4.42, "optB86b-vdW": 5.17}, "N-rich (where Nb vacancies cost nothing)": {"r²SCAN": 3.36, "PBEsol": 3.35, "RPBE": 3.05, "optB86b-vdW": 3.16}}, "binding energy of the lowest pair, eV": {"r²SCAN": 0.05, "PBEsol": -0.02, "RPBE": -0.02, "optB86b-vdW": -0.02}, "activation energy at a fixed concentration of vacancies, eV": {"r²SCAN": 3.32, "PBEsol": 3.19, "RPBE": 3.05, "optB86b-vdW": 3.12}, "the path's highest hop that moves the guest": {"in which": "the guest moves 2.91 Å", "its top over the lowest pair, eV": {"r²SCAN": 2.97, "PBEsol": 3.13, "RPBE": 2.69, "optB86b-vdW": 3.01}}, "directions": "That barrier is for travel within the (0 0 1) plane or any equivalent. A vacancy that goes further than 5.5 Å from the guest wasn't tried, and might open more directions at that barrier.", "migration barrier in all three dimensions (an upper bound), eV": {"r²SCAN": 4.26, "PBEsol": 4.15, "RPBE": 3.8, "optB86b-vdW": 4.04}, "agreement": "r²SCAN, PBEsol, RPBE and optB86b-vdW put the migration barrier from 3.03 to 3.36 eV, a spread of 10% of r²SCAN's value."}, "rates": {"about": "Each is log₁₀ of a rate in s⁻¹, as ν exp(−E/kT) with that functional's energy. ν is 4.3 THz, the frequency in a sine-shaped well of the limiting hop's r²SCAN height, length and mass. That leaves out the entropy and the number of equivalent hops, which can add two or more decades, and an error of 0.1 eV is 0.75 decades at 400 °C.", "one pair's passages over the highest saddle": {"100 °C": {"r²SCAN": -32.8, "PBEsol": -30.1, "RPBE": -28.3, "optB86b-vdW": -29.3}, "400 °C": {"r²SCAN": -12.6, "PBEsol": -11.1, "RPBE": -10.1, "optB86b-vdW": -10.6}, "800 °C": {"r²SCAN": -3.2, "PBEsol": -2.2, "RPBE": -1.6, "optB86b-vdW": -1.9}}}, "the lowest form, in r²SCAN": {"form": "The guest is on a site of Nb, 0.03 Å from its centre. Empty site: Nb (4.2 Å from the guest).", "guest's nearest atoms' distances, Å": {"N": [2.15, 2.15, 2.15, 2.15, 2.16]}, "guest's Bader charge, e": 1.27, "guest's Bader volume, Å³": 10.2, "guest's moment, μB": 1.68, "relaxation volume, Å³": -5.9, "guest's moment in the other methods, μB": {"PBEsol": 0.0, "RPBE": 1.04, "optB86b-vdW": 0.38}, "atoms around the guest (x y z from it, Å)": "N 0.00 -2.15 0.03; N 2.15 0.00 0.03; N -2.15 0.00 0.03; N 0.00 2.15 0.03; N 0.00 0.00 2.16; Nb 2.18 -2.18 0.14; Nb -2.18 -2.18 0.14; Nb 2.18 2.18 0.14; Nb -2.18 2.18 0.13; Nb 2.25 0.00 -2.12; Nb 0.00 2.25 -2.12; Nb 0.00 -2.25 -2.12; Nb -2.25 0.00 -2.12; Nb 2.19 0.00 2.19; Nb 0.00 -2.19 2.19; Nb 0.00 2.19 2.19; Nb -2.19 0.00 2.19"}, "the highest saddle, in r²SCAN": {"on a hop in which": "an atom of Nb moves 2.98 Å", "that atom's nearest atoms' distances, Å": {"N": [2.03, 2.26, 2.51, 2.63], "Nb": [2.56]}, "guest's nearest atoms' distances, Å": {"N": [2.13, 2.13, 2.14, 2.15, 2.19], "Nb": [2.77]}, "guest's Bader charge, e": 1.32, "guest's Bader volume, Å³": 9.6, "guest's moment, μB": 1.43, "relaxation volume, Å³": -5.3, "guest's moment in the other methods, μB": {"PBEsol": 0.0, "RPBE": 0.34, "optB86b-vdW": 0.0}, "atoms around the guest (x y z from it, Å)": "N -0.02 2.13 0.06; N -0.10 -0.08 2.13; N 2.14 -0.02 0.05; N -0.18 -2.14 0.12; N -2.18 0.14 -0.04; Nb -2.02 -1.43 1.24; Nb -0.08 -2.20 -2.05; Nb -0.03 2.17 -2.09; Nb 2.18 -0.02 -2.10; Nb 0.01 2.11 2.19; Nb 2.11 -2.20 0.10; Nb 2.16 2.16 0.12; Nb 2.15 -0.03 2.20; Nb -2.22 -0.04 -2.15; Nb -2.20 2.23 0.05; Nb 0.15 -2.27 2.32"}, "path": {"about": "Energies here are r²SCAN's with the quicker settings, over form A, which is the lowest with the final ones. These hops can be repeated without end, and each round advances the guest by 2.2 Å along [1 0 0] on average.", "forms": {"A": {"energy, eV": 0.0, "form": "The guest is on a site of Nb, 0.03 Å from its centre. Empty site: Nb (4.2 Å from the guest)."}, "B": {"energy, eV": 0.21, "form": "The guest is on a site of Nb, 0.13 Å from its centre. Empty site: Nb (3.0 Å from the guest)."}, "C": {"energy, eV": 0.79, "form": "The guest is on a site of Nb, 0.18 Å from its centre. Empty site: Nb (3.0 Å from the guest)."}}, "hops": [{"from": "B", "to": "C", "in which": "an atom of Nb moves 2.98 Å", "top, eV": 3.36}, {"from": "C", "to": "B", "in which": "an atom of Nb moves 2.98 Å", "top, eV": 3.36}, {"from": "B", "to": "B", "in which": "the guest moves 2.91 Å", "top, eV": 2.96}]}, "run_times": ["r²SCAN relaxation of the perfect supercell, in our DFT code (112 atoms): 61 s on 16 vCPUs (AMD EPYC).", "r²SCAN single points at the full cutoff, on the fine mesh with a search for lower electronic states, and on the coarse mesh, in our DFT code, 2 runs (111 to 112 atoms): 877 to 1,091 s each on 16 vCPUs (AMD EPYC).", "single points in PBEsol, RPBE, optB86b-vdW, in our DFT code, 2 runs (111 to 112 atoms): 123 to 143 s each on 8 vCPUs (AMD EPYC).", "relaxations of a reference crystal or molecule in each functional, in our DFT code, 8 runs (1 to 7 atoms): 7 to 106 s each on 8 vCPUs (AMD EPYC).", "a search for forms and paths with the learned potential PET-OMat-S 1.0, which only proposes structures (111 atoms): 491 s on 8 vCPUs (Intel Xeon).", "a stretch of the search for the lowest path, which is many r²SCAN relaxations and elastic bands, in our DFT code (111 atoms): 917 s on one H100.", "r²SCAN single points at the full cutoff, on the fine mesh with a search for lower electronic states, and on the coarse mesh, in our DFT code, 9 runs (111 to 112 atoms): 30 to 43 s each on one H100.", "single points in PBEsol, RPBE, optB86b-vdW, in our DFT code, 2 runs (111 to 112 atoms): 28 to 186 s each on one H100.", "a search for single sites' forms with the learned potential PET-OMat-S 1.0, which only proposes structures, 2 runs (111 to 112 atoms): 90 to 933 s each on 4 vCPUs (AMD EPYC, Intel Xeon).", "r²SCAN relaxations of one site, in our DFT code, 2 runs (111 to 112 atoms): 590 to 778 s each on 8 vCPUs (AMD EPYC, AMD EPYC 9755)."]}